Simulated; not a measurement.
{"formula": "Y4Cu2AuZn", "space_group": "R-3m", "property": "relaxed structure and formation energy", "method": {"name": "r²SCAN", "program": "our DFT code", "known_error": "On alloys and other crystals with few anions or none in our tests, it missed measured formation enthalpies by 0.05 eV per atom and volumes by 1.5% on average. Its competing phases and elements may have used any of our builds. Put on one zero, their energies agreed within 0.13 meV per atom in nine of ten, but about one magnetic run in fifty ended in another state."}, "notes": ["A learned potential took the relaxation's first steps, and DFT finished it. No distortion of lower symmetry was looked for, except any that an order of spins or orbitals brings, so the crystal may be unstable against one.", "The values with spin–orbit coupling rest on a further run, with no atom moved. All the others leave it out. In our tests on six compounds, our DFT code and VASP differed by 0.01 eV per atom on average in the coupling's effect on the formation energy.", "The hull is built from a list of measured and predicted phases of these elements, in the same method. Most of those were relaxed by a learned potential and then loosely by DFT, which in a few left the potential's cell as it was.", "In our tests the cohesive energies of 22 transition metals missed by 0.4 eV per atom on average, and a compound carries its elements' errors in proportion.", "The states at the Fermi level are averaged over about 0.1 eV.", "A label such as Y1 counts that element's sites, in the structure's order.", "The formation energy is relative to hcp Y (ferromagnetic in r²SCAN, unlike the real metal; the moments lower that metal by about 40 meV per Y atom), fcc Cu, fcc Au and hcp Zn.", "Our list of phases has no other structure of this formula, so none was compared."], "values": {"formation_energy_eV_per_atom": -0.436, "energy_above_hull_meV_per_atom": 22, "cohesive_energy_eV_per_atom": 4.08, "band_gap_eV": 0.0, "states_at_fermi_level_per_eV_per_atom": 0.58, "unenhanced_sommerfeld_coefficient_mJ_per_K2_per_mol_of_atoms": 1.38, "density_g_per_cm3": 7.08, "volume_Å3_per_atom": 21.85, "magnetic_order": "none", "formation_energy_with_spin_orbit_eV_per_atom": -0.448, "band_gap_with_spin_orbit_eV": 0.0, "states_at_fermi_level_with_spin_orbit_per_eV_per_atom": 0.58, "dimensions_of_bonding": 3, "is_polar": false, "nearest_neighbours_Å": {"Y–Cu": 2.94, "Y–Au": 3.05, "Y–Zn": 3.05}, "neighbours": {"Y1": "4 Cu (1 at 2.94 and 3 at 3.00 Å), 3 Zn at 3.05 Å, 1 Au at 3.05 Å and 6 Y (3 at 3.52 and 3 at 3.53 Å)", "Y2": "3 Au at 3.05 Å, 1 Zn at 3.06 Å, 4 Cu (3 at 3.09 and 1 at 3.20 Å) and 6 Y (3 at 3.52 and 3 at 3.53 Å)", "Cu": "8 Y at 2.94 to 3.20 Å", "Au": "8 Y at 3.05 Å [cube]", "Zn": "8 Y (6 at 3.05 and 2 at 3.06 Å)"}, "shortest_distances_of_other_pairs_Å": {"Cu–Zn": 3.45, "Cu–Au": 3.6}, "lowest_mixture_of_other_formulas": [{"formula": "YCu", "space_group": "Pnma", "share_of_atoms": 0.5, "formation_energy_eV_per_atom": -0.242, "structure_is_from": "the Materials Project"}, {"formula": "Y2Au", "space_group": "Pnma", "share_of_atoms": 0.188, "formation_energy_eV_per_atom": -0.709, "structure_is_from": "the Materials Project"}, {"formula": "YZn2", "space_group": "Imma", "share_of_atoms": 0.188, "formation_energy_eV_per_atom": -0.453, "structure_is_by_analogy": true}, {"formula": "YAu", "space_group": "Cmcm", "share_of_atoms": 0.125, "formation_energy_eV_per_atom": -0.957, "structure_is_from": "the Materials Project"}], "energy_above_that_mixture_meV_per_atom": 22}, "structure": {"cell": {"a": 4.971, "c": 24.512}, "sites": [["Y", "6c", 0, 0, 0.1246], ["Y", "6c", 0, 0, 0.3751], ["Cu", "6c", 0, 0, 0.2444], ["Au", "3a", 0, 0, 0], ["Zn", "3b", 0, 0, 0.5]], "relaxed_in": "r²SCAN", "before_relaxation": {"source": "a calculated one from the Alexandria database", "space_group": "R-3m", "cell": {"a": 5.002, "c": 24.689}, "sites": [["Y", "6c", 0, 0, 0.1248], ["Y", "6c", 0, 0, 0.3752], ["Cu", "6c", 0, 0, 0.2449], ["Au", "3a", 0, 0, 0], ["Zn", "3b", 0, 0, 0.5]]}}, "notes_on_the_results": {"notes": ["No lower state came from starting with parallel or opposed spins."]}, "run_times": {"relaxation_and_ground_state": ["The learned potential PET-MAD, first guess at the structure, which DFT may not use (8 atoms): 15 s on 4 vCPUs (Intel Xeon).", "Our DFT code, r²SCAN single point, 10 runs: from 12 s (8 atoms, 196 k-points, light settings) to 44 s (16 atoms, 98 k-points, spin-polarised, light settings) on 4 vCPUs (Intel Xeon), summing to 4.1 min.", "Our DFT code, r²SCAN relaxation (8 atoms, 256 k-points, 5 steps): 4 s on 16 vCPUs (AMD EPYC).", "Our DFT code, r²SCAN single point with band energies (8 atoms, 256 k-points, bands at 150 k-points): 5 s on 16 vCPUs (AMD EPYC).", "Our DFT code, r²SCAN single point with density of states (8 atoms, 108 k-points, 864-point k-mesh for the density of states): 14 s on 4 vCPUs (Intel Xeon).", "Our DFT code, r²SCAN+SOC single point with density of states (8 atoms, 108 k-points, 864-point k-mesh for the density of states): 9 s on 16 vCPUs (AMD EPYC).", "Together these used 23 vCPU-minutes."]}}